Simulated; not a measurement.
{"formula": "Ni9Ga2Sb", "space_group": "P4/mmm", "property": "plasma frequency and Fermi velocity", "method": {"name": "r²SCAN", "program": "The DFT code and BoltzTraP2 26.3.1", "known_error": "In our tests on 28 metals, its plasma frequencies missed the measured ones by 13% in the median and were mostly too high, most of all in the magnets Fe and FeSn, at 1.7 and 2.6 times the measured."}, "notes": ["BoltzTraP2 interpolated the bands from 525 irreducible k-points. The sums over the Fermi surface are at 300 K, without spin–orbit coupling. The plasma frequency is Drude's, unscreened. All electrons are taken to have one mean free path λ, which isn't calculated. Correlations that make electrons heavier are left out.", "These are the figures of the magnetic order that is given, and can change much with that order."], "caution": "The crystal's structure or ground state is in some doubt; see the notes after the results.", "structure": {"cell": {"a": 3.599, "c": 10.712}, "sites": [["Ni", "1a", 0, 0, 0], ["Ni", "2e", 0, 0.5, 0.5], ["Ni", "2g", 0, 0, 0.3375], ["Ni", "4i", 0, 0.5, 0.1764], ["Ga", "2h", 0.5, 0.5, 0.3395], ["Sb", "1c", 0.5, 0.5, 0]], "relaxed_in": "r²SCAN", "starting_structure": "a calculated one from the Alexandria database"}, "values": {"plasma_frequency_eV": 1.72, "rms_fermi_velocity_1e5_m_per_s": 1.72, "resistivity_times_mean_free_path_1e-16_ohm_m2": 32.3, "lowest_plasma_frequency_eV": 0.84, "highest_plasma_frequency_eV": 2.03, "resistivity_times_mean_free_path_along_best_axis_1e-16_ohm_m2": 23.3, "resistivity_times_mean_free_path_along_worst_axis_1e-16_ohm_m2": 147}, "ground_state": {"method": "r²SCAN", "program": "dft", "energy_above_hull_meV_per_atom": 4, "magnetic_order": "antiferromagnetic", "kind_of_order_is_decided_in_this_method": false}, "notes_on_the_results": {"notes": ["The plasma frequency is 2.03 eV in the ab plane and 0.84 along c, with a root mean square of 1.72. On their own k-mesh, these sums have 0.45 states per eV and atom at the Fermi level.", "The resistivity times λ is 23.3 × 10⁻¹⁶ Ω m² in the ab plane and 147 along c, with a harmonic mean of 32.3.", "The remaining notes are on the crystal's structure and ground state.", "The magnetic order is undecided, since the lowest states are too close to rank with confidence. DFT often gives a metal weak moments that the real one lacks, so this one's may not be real."]}, "run_times": {"this_property": ["r²SCAN single point with band energies, 12 runs (24 atoms, 392 k-points, spin-polarised): from 65 s (bands at 45 k-points) to 2.6 min (bands at 160 k-points) on 16 vCPUs (AMD EPYC), summing to 23 min.", "BoltzTraP2, band interpolation and Boltzmann transport, 4 runs (24 atoms, 38 bands): from 6 s (45 irreducible k-points) to 9 s (525 irreducible k-points) on 4 vCPUs (AMD EPYC), summing to 28 s.", "Together these used 6.2 vCPU-hours."]}}